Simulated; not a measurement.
{"step": "SiF* → F* + Si*", "face": "NiSi₂(111)", "about": "Part of a network of reactions for the thermal atomic layer deposition of NiSi2 on itself. The slab was cut from the crystal at rev-vdW-DF2's lattice (a = 5.437 Å), and is 10.9 Å thick, with its lowest 50% of atoms held and Si outermost. In rev-vdW-DF2 it had the lowest surface energy of 18 endings of 9 low-index faces that aren't polar, each in its smallest cell, at chemical potentials midway between those of the film's equilibria with its two neighbouring solids. In rev-vdW-DF2's tests of this slab with Cl, CO and an adatom, a finer k-mesh than the energies' moved an energy of adsorption by up to 0.02 eV (2.5%), a wider cell (where the site was the same) by 0.009 eV (1.1%), and more held layers by 0.01 eV (1.2%), where the percentages are of those energies' mean size.", "method": "Plane-wave PAW DFT in our DFT code. rev-vdW-DF2 made the structures and vibrations, from starts that learned potentials proposed, and r²SCAN+rVV10, optB88-vdW and RPBE are single points on those structures. optB88-vdW is close kin to rev-vdW-DF2, so their agreement shows little, and RPBE has no dispersion, so it binds large fragments too weakly. A star marks what is adsorbed. Each fragment is alone in its cell on a clean face, where a film that grows is crowded and rough. Energies are electronic, with no zero-point energy unless they say so. The slab is Ni36Si72, with its lowest 54 atoms held, in a cell of 1.15 nm² by 27.5 Å, with a dipole correction. Its k-mesh is 2×2 shifted for structures and 3×3 shifted for energies, which are extrapolated from a Gaussian smearing of 0.2 eV. Each energy had a search for lower electronic states. rev-vdW-DF2's also tested for a magnet, and the other methods have spin only where it found one. Wavenumbers are with the slab held still, so by the reduced mass the stretch of a bond to one of its atoms is too low, by up to about half where that atom is much the lighter. Reactants and products are each at their lowest found, and apart, from runs that aren't among those timed here. Atoms count as bonded within 1.22 times the sum of their covalent radii plus 0.1 Å, and hollows of different stacking aren't told apart.", "search": "The learned potential PET-MAD began 18 scans and 40 guesses with the bonds half made, and refined the lowest, which it also tried at 24 other places. Another learned potential climbed from 32 copies of the lowest tops. DFT tried 1 of the lowest paths, and a lower one may exist. Moves between sites and conformers are taken to be faster than the step. One calculator jumped between all these structures, which is the likely cause of any warning on its trajectory's energy.", "known_errors": ["Against 15 barriers of small molecules on Ru, Rh, Ir and NiAl, derived from measurements (three are those of functionals that match molecular beams, one of them RPBE), the mean absolute error was 0.41 eV (46% of the mean size) in rev-vdW-DF2, 0.50 (55%) in r²SCAN+rVV10, 0.35 (39%) in optB88-vdW and 0.16 (18%) in RPBE. On average rev-vdW-DF2 put the 7 from the gas 0.56 eV (77%) too low, the 5 splittings on the surface 0.29 eV (31%) too low and the 3 recombinations 0.28 eV (22%) too high. In rev-vdW-DF2, 29 differences between them of over 0.2 eV (0.87 on average) were 58% off, and 86% had the right sign. So rev-vdW-DF2 missed our pass mark (0.2 eV and 25%, with differences under 50% off and 85% right in sign). RPBE met it. Trends between faces are barely tested. No measured case had a halogen, a precursor or a large ligand, or was on Mo or a silicide.", "A random 162 steps were searched again on PET-MAD alone, about three times as hard and from another seed. In rev-vdW-DF2 its top was over 0.1 eV lower (about 14% of a typical barrier) in 24, and that much higher in 11. Only 10 of the lower ones were converged saddles that lead to the products, and those were at most 0.5 eV lower.", "As a test of the program alone, VASP made r²SCAN+rVV10 single points on the same structures for 1099 steps of smaller fragments without spin. Its barriers differed from our DFT code's by a mean 0.004 eV (0.6% of their mean size), and by at most 0.03."], "outcome": "The top is a saddle that was converged on DFT's forces, with a negative curvature along its mode. DFT relaxations from its two sides gave the structures before and after it. Those could stop at 0.05 eV/Å, so either may be a shelf and no true minimum.", "top_above_the_reactants_eV": {"rev-vdW-DF2": 0.45, "r²SCAN+rVV10": 0.55, "optB88-vdW": 0.44, "RPBE": 0.52, "range": "0.11 eV, 22% of their mean size (0.11 eV without RPBE)"}, "reaction_energy_eV": {"rev-vdW-DF2": -0.62, "r²SCAN+rVV10": -0.65, "optB88-vdW": -0.65, "RPBE": -0.66, "range": "0.04 eV, 6% of their mean size (0.03 eV without RPBE)", "signs": "agree"}, "rates": {"about": "By transition-state theory, at kT/h over the highest in free energy of the top and the two sides, with no tunnelling, diffusion or count of equivalent paths. Where two fragments meet, a constant is per site, and is to be multiplied by both coverages. The adsorbate's atoms vibrate harmonically on a rigid slab, with imaginary modes and those under 50 cm⁻¹ raised to that, which understates the entropy of what is loosely bound.", "°C": [200, 300, 400], "forward": {"rev-vdW-DF2_zero_point_change_to_the_top_eV": -0.03, "rev-vdW-DF2_prefactor_over_the_top_at_300_°C_per_s": "2.4e+12", "log10_rate_constant_per_s": {"rev-vdW-DF2": [7.9, 8.7, 9.3], "r²SCAN+rVV10": [6.8, 7.8, 8.5], "optB88-vdW": [7.9, 8.7, 9.3], "RPBE": [7.1, 8.1, 8.7], "range": [1.1, 0.9, 0.8], "range_without_RPBE": [1.1, 0.9, 0.8]}}, "backward": {"rev-vdW-DF2_zero_point_change_to_the_top_eV": -0.02, "rev-vdW-DF2_prefactor_over_the_top_at_300_°C_per_s": "5.4e+12", "log10_rate_constant_per_s": {"rev-vdW-DF2": [1.6, 3.6, 5.0], "r²SCAN+rVV10": [0.2, 2.4, 3.9], "optB88-vdW": [1.3, 3.3, 4.7], "RPBE": [0.4, 2.6, 4.1], "range": [1.4, 1.2, 1.1], "range_without_RPBE": [1.4, 1.2, 1.1]}}}, "in_rev-vdW-DF2": {"apart": {"SiF*": "Si to 1 Ni and 2 Si", "F*": "F to 1 Si", "Si*": "Si to 1 Ni and 3 Si"}, "along_the_path": {"before": {"eV_against_the_top_on_the_structures_mesh": -0.43, "parting_F1–Si2_Å": 1.63, "bonded": "Si to 1 Ni and 2 Si"}, "top": {"eV_against_the_top_on_the_structures_mesh": 0.0, "parting_F1–Si2_Å": 1.84, "bonded": "F to 1 Si; Si to 1 Ni and 2 Si"}, "after": {"eV_against_the_top_on_the_structures_mesh": -0.33, "parting_F1–Si2_Å": 3.06, "bonded": "F to 1 Si; Si to 1 Ni and 2 Si"}}, "at_the_top": {"bonds_to_the_slab_Å": {"F1–Si(s)": [2.02], "Si2–Si(s)": [2.48, 2.49], "Si2–Ni(s)": [2.49]}, "own_bonds_Å": {"F1–Si2": 1.84}, "bader_charge_e": -0.25, "bader_charges_e": {"F1": -0.89, "Si2": 0.64}, "work_function_eV": {"clean": 4.74, "with_it": 4.8}, "d_band_centre_of_the_bonded_atoms_when_clean_eV": -2.67, "largest_move_of_a_slab_atom_Å": 0.14, "wavenumbers_cm-1": "145i 108 157 209 253 421", "structure_Å": "F1 0.00 0.00 1.83; Si2 1.58 0.91 1.58; Si(s) -0.73 -0.43 -0.01; Ni(s) 1.16 0.66 -0.86; Si(s) 3.04 -0.44 0.08; Si(s) 1.14 2.84 0.09"}}, "run_times": ["a search for a fragment's poses with the learned potential PET-MAD (110 atoms): 218 s on 16 vCPUs (AMD EPYC).", "a search for a step's saddles with the learned potential PET-MAD (110 atoms): 1,467 s on 16 vCPUs (AMD EPYC).", "rev-vdW-DF2 search for a saddle and its ends in our DFT code, with the learned potential PET-MAD choosing the steps (110 atoms): 714 s on 16 vCPUs (AMD EPYC).", "rev-vdW-DF2 relaxation of a slab in our DFT code (108 atoms): 33 s on 16 vCPUs (AMD EPYC).", "rev-vdW-DF2 single point on a slab in our DFT code, with a search for lower electronic states, 3 runs (108 to 110 atoms): 26 to 636 s each on 16 vCPUs (AMD EPYC, Intel Xeon).", "r²SCAN+rVV10 single point on a slab in our DFT code, with a search for lower electronic states, 2 runs (108 to 110 atoms): 128 to 212 s each on 16 vCPUs (AMD EPYC, Intel Xeon).", "optB88-vdW single point on a slab in our DFT code, with a search for lower electronic states, 2 runs (108 to 110 atoms): 47 to 108 s each on 16 vCPUs (AMD EPYC).", "RPBE single point on a slab in our DFT code, with a search for lower electronic states, 2 runs (108 to 110 atoms): 45 to 66 s each on 16 vCPUs (AMD EPYC).", "searches for saddles and their ends with a learned potential, and not DFT (110 atoms): 5 s on one shared H100.", "rev-vdW-DF2 force constants of an adsorbate by finite differences in our DFT code (110 atoms): 176 s on 16 vCPUs (AMD EPYC)."]}